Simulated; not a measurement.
{"film": "amorphous In–Ta oxide (In:Ta = 5:1)", "defect": "one added H", "series": "Added H atoms in amorphous In–Ta oxide (In:Ta = 5:1), from site to site", "method": "Plane-wave PAW DFT in our DFT code, at the one k-point (¼, ¼, ¼) and at the film's own fixed lattice. r²SCAN found the structures, with the middle of a smooth cutoff at 330 eV in the searches and then at 540 eV. HSE06, DD-PBE0 and HISS are single points at those structures, at 510 eV. DD-PBE0 has 1/ε∞ = 0.243 of exact exchange, by the film's calculated ε∞, and HISS is a double range-separated hybrid. An even number of electrons was relaxed without spin, and then tested for a lower magnetic state in r²SCAN, but in the hybrids' single points only at saddles with a narrow gap, and where Ta has about a fifth or more of r²SCAN's highest filled level. \"HSE06, relaxed\" is no single point, but has each structure converged again in HSE06. At each charge DFT relaxed starting structures about the site, and for a full shell that stayed there a learned potential proposed more. The lowest form at the site was taken, which needn't be the lowest in the cell. Where hops were searched, it then settled, step by step, into any lower minimum that it reaches with its electrons kept, either over less than 0.2 eV or, if that minimum is no hop away, by a way no higher than its lowest hop. Values are for the settled form unless they say otherwise. No search was made for single electrons on one or two Ta ions, which r²SCAN may not hold. H was searched throughout one sphere, of radius 3.5 Å about an O, so its forms lie at different places. At +1 it's a hydroxyl. At −1 it was searched as H⁻ on metal, and separately as a hydroxyl beside two electrons that metals trap within 4.2 Å of the H, and a level takes the lower of those in each method unless it says otherwise. That second search mostly began by drawing two metals together as the O between them made way, or by making room for a lone pair on any Sn, Sb or Ge. It had no learned potential, hops or settling, so how fast its form arises is unknown, and charge 0 wasn't started from it. A hop moves an O or H by over 1.5 Å to another site, or changes what an H is bonded to. It keeps any trapped electrons at every minimum and saddle on its way, and in r²SCAN has a barrier back of at least 0.15 eV. Its barrier is r²SCAN's highest saddle over the start, with no zero-point energy or correction for images. Where it has several, those within 0.1 eV of that one were tested too, and some lower ones, as where its prefactor is large. Its rate adds the waiting time over any of them that lengthens the wait by a quarter or more in some method. An untested one may still be the slowest. A rate is along that one way, and counts no time in any minimum but the start. A hop's end may fall further. A single hop may be undone, so these aren't the activation energies of diffusion. Climbing-image nudged elastic bands (NEBs) ran towards the likeliest neighbouring minima. A saddle was sought at each hump, and any that converged was relaxed down both sides, until saddles, or NEBs with no hump, joined the two ends, or a few rounds had run. The lowest hops found are given, with each sort of end in turn. Rates are from harmonic transition-state theory with quantum modes and no thermal expansion, times Skodje and Truhlar's tunnelling factor for a parabolic barrier. A prefactor is one saddle's rate divided by exp(−barrier/kT), so it includes the zero-point energy, which the barrier leaves out. Every method's rate has r²SCAN's prefactor, in which any other mode within 15 cm⁻¹ of zero counts as 15. The modes are the whole cell's, at the lower cutoff. Structures and charges are r²SCAN's. A metal counts as bonded to O and to H within 2.65 and 2.45 Å for In and 2.6 and 2.3 Å for Ta. A bond to O is broken or made if it passes that by 0.15 Å on both sides. Coordinates are in Å from the O, the vacant site, the H or the middle of two H.", "film's_making": "The film is modelled by 6 cubic and periodic cells of 160 atoms, with no surface and no hydrogen of their own. They're fully oxidised (In at +3, Ta at +5), so no cation dopes them, and they have no carriers. A learned potential cooled each from a melt, at 30 K/ps from 1,900 to 700 K, at no pressure. Its cations began mixed at random, and cells so small can't show whether they would separate. r²SCAN relaxed the cells to zero pressure, though a cube keeps a shear stress, mostly of 1 to 2 GPa, and aged them: it put a vacancy (neutral, and +2) or a proton at each O, or a hydride beside each metal atom, relaxed, undid that and relaxed again, and kept forms that were over 0.04 eV lower with no O–O or metal–metal bond. A wider search can still find lower ones. A sputtered or ALD film isn't made so, and its structure may differ.", "known_errors": "A random sample of defects was repeated, across some tens of amorphous oxides of In or Sn with various other cations. At the same structures, 55 r²SCAN barriers differed in VASP by 0.04 eV (root mean square; 5% of their mean). Against the RPA at the same structures, 227 barriers differed by 14% of their mean in r²SCAN, 8% in HSE06, 7% in DD-PBE0 and 18% in HISS (root mean squares). On average r²SCAN's were 7% lower, and HISS's 7% higher. The following tests are of the same methods in amorphous In–Ga–Zn oxides, and not in this film. At 34 sites r²SCAN's search was repeated with twice the effort and another seed. Of their 50 lowest barriers, 37 stayed within 0.05 eV. The rest moved by a median of 24%, and three several-fold, mostly as the defect began in another form. At the full cutoff and with opposite finite differences, 12 hops' r²SCAN prefactors moved by 0.08 of a decade (root mean square; 20%), but the harmonic approximation itself wasn't tested. Converged again in cells eight times as large, in r²SCAN at the lower cutoff, 61 barriers moved by 0.10 eV (root mean square; 12% of their mean), and most where the defect rearranges the film widely. Nine more had saddles whose filled level lay over r²SCAN's conduction edge or within 0.3 eV of it, and at least four of those ionised. Even with their electrons kept at the defect, the nine fell by 25% on average (17% in HSE06 at those structures), and two by over 75%. ", "lab_check": "Nothing that this method gives for defects in this film has been checked against measurements. Against six measured amorphous oxides with Sn or Mg, HSE06's gaps were on average 31% too narrow, and HISS's and DD-PBE0's 12 and 15% off (root mean squares). What follows is of the same method in oxides of In, Ga and Zn alone. We found no measurement of single hops in a film, or of H⁻'s, so only H⁺'s long-range diffusion was tested. For H⁺ in crystalline In₂O₃, HSE06's diffusivity at 450 °C was 6 times the measured one, within our bar of 30 times, but its activation energy was 44% (0.21 eV) too high, which misses our bar of 25%. In amorphous InGaZnO₄, HSE06's diffusivity (a geometric mean of eight cells) was off from four measured ones by a factor of 12 (from the logarithms' root mean square), within the bar of 30, being about 12 times too low at 100 °C and 19 times too high at 400. Its activation energy was 54% (0.44 eV) over the slope through those four, which misses the bar of 25%, and the other methods' were 46 to 68% over. The search was widened after the first comparison, in which HSE06 had a factor of 14 and 61%. The four are from one study, by way of a later paper's figure, of films rich in H whose ratio we took to be 1:1:1, and don't lie on one line: deuterium's slope up to 200 °C is 0.89 eV, and H's from 300 °C is 1.29. In crystalline ZnO, where we set no bar as measured slopes disagree, HSE06's diffusivity at 300 °C was about 85 times two measured ones, which traps may lower. Models of films' anneals and transistors' drift that were built on like calculations have missed their tests against measurements.", "cell": {"atoms": "In50 Ta10 O100", "side_Å": 12.72, "film's_density_g/cm³": 7.25}, "site": "cell 6, site 93, an O that was chosen at random, apart from its cell's others", "charges": [{"charge": "+1", "start": {"hydrogen_is": "a hydroxyl", "hydrogen": [{"nearest_O_Å": 1.014, "next_O_Å": 1.54, "between_those_O_Å": 2.55, "nearest_O's_metals": "In at 2.16 Å (6 O), In at 2.20 Å (6 O), In at 2.35 Å (6 O)", "Bader_charge_e": 0.63}]}, "search": "14 relaxations at neighbouring places, 36 NEBs and 46 saddles", "hops": [{"hop": "the proton moves to another O", "saddles_on_the_way": 2, "H_moves_Å": [3.62], "film's_change": {"furthest_move": "O by 0.67 Å", "move_over_0.5_Å": "1 O"}, "saddle": {"its_unstable_mode_moves_most": "H", "hydrogen": [{"nearest_O_Å": 0.96, "next_O_Å": 2.04, "between_those_O_Å": 2.49, "nearest_O's_metals": "Ta at 2.09 Å (6 O), In at 2.10 Å (5 O), In at 2.56 Å (6 O)", "Bader_charge_e": 0.57}], "atoms_within_3.5_Å_of_the_moving_H_xyz": "H 0.00 0.00 0.00; O -0.03 -0.96 0.01; O -1.83 0.64 0.62; O 1.23 1.12 -1.19; In 1.66 -1.10 -1.23; In -0.32 2.30 -0.33; O 1.41 0.65 1.77; Ta -1.82 -1.26 1.03; In 1.46 -1.44 2.03; O -1.50 -0.77 -2.61; O -0.40 -2.41 2.00; In 2.82 1.58 0.49; O 2.42 -2.25 0.35; O -2.01 -2.75 -0.28", "imaginary_wavenumber_cm⁻¹": 241}, "end": {"hydrogen_is": "a hydroxyl", "hydrogen": [{"nearest_O_Å": 1.01, "next_O_Å": 1.51, "between_those_O_Å": 2.49, "nearest_O's_metals": "In at 2.23 Å (5 O), In at 2.24 Å (5 O), In at 2.28 Å (6 O)", "Bader_charge_e": 0.6}]}, "end_over_the_start_eV": {"r²SCAN": 0.76, "HSE06": 0.79, "DD-PBE0": 0.79, "HISS": 0.87}, "barrier_eV": {"r²SCAN": 0.99, "HSE06": 1.01, "DD-PBE0": 1.01, "HISS": 1.03, "HSE06, relaxed": 1.0}, "barrier's_range_across_methods": {"eV": 0.04, "percent_of_their_mean": 4}, "zero-point_change_eV": 0.0, "other_saddles_that_slow_it": [{"over_r²SCAN's_highest_eV": {"r²SCAN": -0.1, "HSE06": -0.08, "DD-PBE0": -0.07, "HISS": -0.01}, "imaginary_wavenumber_cm⁻¹": 271, "zero-point_change_eV": -0.09, "prefactor_THz": {"100 °C": 140.0, "250 °C": 75.0, "400 °C": 53.0}}], "rates": {"100 °C": {"prefactor_THz": 11.0, "log10_of_the_rate_per_second": {"r²SCAN": -0.3, "HSE06": -0.5, "DD-PBE0": -0.5, "HISS": -0.9, "HSE06, relaxed": -0.4}, "range_in_decades": 0.6, "H's_rate_over_D's": 1.1}, "250 °C": {"prefactor_THz": 14.0, "log10_of_the_rate_per_second": {"r²SCAN": 3.6, "HSE06": 3.5, "DD-PBE0": 3.4, "HISS": 3.2, "HSE06, relaxed": 3.5}, "range_in_decades": 0.5, "H's_rate_over_D's": 1.1}, "400 °C": {"prefactor_THz": 17.0, "log10_of_the_rate_per_second": {"r²SCAN": 5.8, "HSE06": 5.7, "DD-PBE0": 5.7, "HISS": 5.4, "HSE06, relaxed": 5.7}, "range_in_decades": 0.4, "H's_rate_over_D's": 1.1}}, "notes": ["At the end, relaxing in HSE06 led to another structure, with a move of 0.6 Å, so that has no value.", "Its rates, and H's over D's (in r²SCAN), count the other saddle given too, while the barrier and the prefactor beside them are those of r²SCAN's highest alone. A height over it is from single points at both saddles, as the search left them, with spin tested only at a narrow gap. Relaxed HSE06 takes HSE06's."]}, {"hop": "the proton moves to another O", "saddles_on_the_way": 1, "H_moves_Å": [2.04], "film's_change": {"furthest_move": "O by 0.51 Å", "move_over_0.5_Å": "1 O", "bonds_broken": "1 In–O"}, "saddle": {"its_unstable_mode_moves_most": "H", "hydrogen": [{"nearest_O_Å": 1.207, "next_O_Å": 1.23, "between_those_O_Å": 2.32, "nearest_O's_metals": "Ta at 2.16 Å (6 O), In at 2.16 Å (6 O), In at 2.35 Å (6 O)", "Bader_charge_e": 0.61}], "atoms_within_3.5_Å_of_the_moving_H_xyz": "H 0.00 0.00 0.00; O -0.95 -0.73 0.15; O 0.57 1.00 0.43; Ta -0.97 0.76 1.72; O -0.74 1.17 -2.07; In 2.39 1.03 -0.55; O 0.42 -0.42 2.62; O 1.53 -2.15 -0.55; In -1.72 -0.69 -2.07; In -0.29 -2.79 0.22; O -1.11 2.66 1.40; O -2.85 0.39 1.45; O 3.15 -0.24 0.96; O -0.03 -1.14 -3.25; O 2.48 0.31 -2.44", "imaginary_wavenumber_cm⁻¹": 1010}, "end": {"hydrogen_is": "a hydroxyl", "hydrogen": [{"nearest_O_Å": 0.974, "next_O_Å": 2.05, "between_those_O_Å": 2.72, "nearest_O's_metals": "Ta at 2.14 Å (6 O), In at 2.27 Å (6 O), In at 2.45 Å (6 O)", "Bader_charge_e": 0.59}]}, "end_over_the_start_eV": {"r²SCAN": 0.57, "HSE06": 0.57, "DD-PBE0": 0.57, "HISS": 0.56, "HSE06, relaxed": 0.56}, "barrier_eV": {"r²SCAN": 1.01, "HSE06": 0.99, "DD-PBE0": 0.99, "HISS": 1.02, "HSE06, relaxed": 0.98}, "barrier's_range_across_methods": {"eV": 0.04, "percent_of_their_mean": 4}, "zero-point_change_eV": -0.09, "rates": {"100 °C": {"prefactor_THz": 270.0, "log10_of_the_rate_per_second": {"r²SCAN": 0.8, "HSE06": 1.1, "DD-PBE0": 1.0, "HISS": 0.7, "HSE06, relaxed": 1.2}, "range_in_decades": 0.5, "H's_rate_over_D's": 4.2}, "250 °C": {"prefactor_THz": 91.0, "log10_of_the_rate_per_second": {"r²SCAN": 4.3, "HSE06": 4.5, "DD-PBE0": 4.4, "HISS": 4.2, "HSE06, relaxed": 4.5}, "range_in_decades": 0.3, "H's_rate_over_D's": 2.6}, "400 °C": {"prefactor_THz": 55.0, "log10_of_the_rate_per_second": {"r²SCAN": 6.2, "HSE06": 6.4, "DD-PBE0": 6.3, "HISS": 6.1, "HSE06, relaxed": 6.4}, "range_in_decades": 0.3, "H's_rate_over_D's": 2.1}}}, {"hop": "the proton moves to another O", "saddles_on_the_way": 3, "at_the_highest": "H turns on its O", "H_moves_Å": [2.45], "film's_change": {"furthest_move": "In by 0.79 Å", "move_over_0.5_Å": "1 In and 2 O", "bonds_broken": "3 In–O", "bonds_made": "2 In–O"}, "saddle": {"its_unstable_mode_moves_most": "H", "hydrogen": [{"nearest_O_Å": 0.971, "next_O_Å": 2.08, "between_those_O_Å": 2.88, "nearest_O's_metals": "Ta at 2.05 Å (6 O), In at 2.25 Å (6 O)", "Bader_charge_e": 0.59}], "atoms_within_3.5_Å_of_the_moving_H_xyz": "H 0.00 0.00 0.00; O -0.62 -0.09 0.74; O 0.41 -0.96 -1.80; O 1.71 -0.82 1.08; Ta 0.15 -1.71 1.73; O 0.03 2.34 -0.83; In -0.26 0.91 -2.46; In -2.66 -0.68 0.02; In 1.71 2.19 0.36; O -2.26 0.53 -1.68; O 0.05 -3.02 0.36; O -2.82 1.31 0.75; O -1.92 -2.11 1.69; O 3.19 1.00 -0.48; In 3.24 -1.17 -0.34; In -0.64 -2.83 -1.90", "imaginary_wavenumber_cm⁻¹": 123}, "end": {"hydrogen_is": "a hydroxyl", "hydrogen": [{"nearest_O_Å": 0.985, "next_O_Å": 1.74, "between_those_O_Å": 2.7, "nearest_O's_metals": "Ta at 2.07 Å (6 O), In at 2.24 Å (6 O), In at 2.46 Å (6 O)", "Bader_charge_e": 0.61}]}, "end_over_the_start_eV": {"r²SCAN": 0.98, "HSE06": 0.97, "DD-PBE0": 0.97, "HISS": 0.98}, "barrier_eV": {"r²SCAN": 1.18, "HSE06": 1.18, "DD-PBE0": 1.18, "HISS": 1.19, "HSE06, relaxed": 1.17}, "barrier's_range_across_methods": {"eV": 0.02, "percent_of_their_mean": 2}, "zero-point_change_eV": 0.0, "other_saddles_that_slow_it": [{"over_r²SCAN's_highest_eV": {"r²SCAN": -0.02, "HSE06": 0.04, "DD-PBE0": 0.04, "HISS": 0.13}, "imaginary_wavenumber_cm⁻¹": 45, "zero-point_change_eV": -0.02, "prefactor_THz": {"100 °C": 4.3, "250 °C": 4.0, "400 °C": 3.9}}, {"over_r²SCAN's_highest_eV": {"r²SCAN": -0.02, "HSE06": 0.09, "DD-PBE0": 0.09, "HISS": 0.25}, "imaginary_wavenumber_cm⁻¹": 529, "zero-point_change_eV": -0.12, "prefactor_THz": {"100 °C": 260.0, "250 °C": 110.0, "400 °C": 72.0}}], "rates": {"100 °C": {"prefactor_THz": 5.9, "log10_of_the_rate_per_second": {"r²SCAN": -3.4, "HSE06": -3.9, "DD-PBE0": -4.0, "HISS": -5.5, "HSE06, relaxed": -3.8}, "range_in_decades": 2.1, "H's_rate_over_D's": 1.0}, "250 °C": {"prefactor_THz": 7.3, "log10_of_the_rate_per_second": {"r²SCAN": 1.2, "HSE06": 0.8, "DD-PBE0": 0.7, "HISS": -0.3, "HSE06, relaxed": 0.8}, "range_in_decades": 1.5, "H's_rate_over_D's": 1.0}, "400 °C": {"prefactor_THz": 8.5, "log10_of_the_rate_per_second": {"r²SCAN": 3.7, "HSE06": 3.3, "DD-PBE0": 3.3, "HISS": 2.5, "HSE06, relaxed": 3.4}, "range_in_decades": 1.2, "H's_rate_over_D's": 1.0}}, "notes": ["At the end, relaxing in HSE06 led to another structure, with a move of 0.8 Å, so that has no value.", "Its rates, and H's over D's (in r²SCAN), count the other saddles given too, while the barrier and the prefactor beside them are those of r²SCAN's highest alone. A height over it is from single points at both saddles, as the search left them, with spin tested only at a narrow gap. Relaxed HSE06 takes HSE06's."]}]}, {"charge": "−1", "start": {"hydrogen_is": "H on metal", "hydrogen": [{"nearest_O_Å": 2.273, "its_metals": "In at 1.87 Å (5 O), Ta at 1.92 Å (6 O)", "Bader_charge_e": -0.46}]}, "search": "22 relaxations at neighbouring places, 14 NEBs and 22 saddles", "ionising": "It can give electrons to the conduction band, as it becomes a hydroxyl. In r²SCAN the lowest such way found has its top 0.99 eV over the start. That is only an upper bound, and has no rate, since the band lies well over its true edge at this k-point.", "hops": [{"hop": "H moves among the metals", "saddles_on_the_way": 1, "H_moves_Å": [4.28], "film's_change": {"furthest_move": "O by 0.41 Å"}, "saddle": {"its_unstable_mode_moves_most": "H", "hydrogen": [{"nearest_O_Å": 2.138, "its_metals": "In at 1.78 Å (5 O), In at 2.40 Å (6 O)", "Bader_charge_e": -0.43}], "atoms_within_3.5_Å_of_the_moving_H_xyz": "H 0.00 0.00 0.00; In 0.09 -1.25 1.26; O -0.89 1.55 -1.17; O -1.89 -1.31 -0.55; In 0.47 2.21 0.80; Ta -1.44 -0.17 -1.92; O 1.69 0.63 1.61; O 1.73 -1.80 0.02; In 2.64 0.29 -0.33; O -1.50 1.82 1.34; O 1.89 -0.07 -2.21; O -2.09 -1.09 2.08; O -0.27 -1.33 -2.92; In 1.46 -2.18 -2.15; O 2.22 2.55 -0.26; Ta -2.62 2.28 -0.34", "imaginary_wavenumber_cm⁻¹": 182}, "end": {"hydrogen_is": "H on metal", "hydrogen": [{"nearest_O_Å": 2.222, "its_metals": "Ta at 1.76 Å (6 O), In at 2.19 Å (5 O)", "Bader_charge_e": -0.48}]}, "end_over_the_start_eV": {"r²SCAN": 0.33, "HSE06": 0.36, "DD-PBE0": 0.36, "HISS": 0.4, "HSE06, relaxed": 0.36}, "barrier_eV": {"r²SCAN": 0.93, "HSE06": 1.08, "DD-PBE0": 1.07, "HISS": 1.33, "HSE06, relaxed": 1.09}, "barrier's_range_across_methods": {"eV": 0.4, "percent_of_their_mean": 37}, "zero-point_change_eV": -0.09, "rates": {"100 °C": {"prefactor_THz": 200.0, "log10_of_the_rate_per_second": {"r²SCAN": 1.8, "HSE06": -0.3, "DD-PBE0": -0.2, "HISS": -3.7, "HSE06, relaxed": -0.5}, "range_in_decades": 5.5, "H's_rate_over_D's": 1.4}, "250 °C": {"prefactor_THz": 130.0, "log10_of_the_rate_per_second": {"r²SCAN": 5.2, "HSE06": 3.7, "DD-PBE0": 3.8, "HISS": 1.3, "HSE06, relaxed": 3.6}, "range_in_decades": 3.9, "H's_rate_over_D's": 1.2}, "400 °C": {"prefactor_THz": 110.0, "log10_of_the_rate_per_second": {"r²SCAN": 7.1, "HSE06": 5.9, "DD-PBE0": 6.0, "HISS": 4.1, "HSE06, relaxed": 5.8}, "range_in_decades": 3.0, "H's_rate_over_D's": 1.2}}}, {"hop": "H moves among the metals", "saddles_on_the_way": 1, "H_moves_Å": [2.49], "film's_change": {"furthest_move": "O by 0.37 Å"}, "saddle": {"its_unstable_mode_moves_most": "H", "hydrogen": [{"nearest_O_Å": 2.232, "its_metals": "In at 1.90 Å (6 O), In at 2.17 Å (5 O)", "Bader_charge_e": -0.45}], "atoms_within_3.5_Å_of_the_moving_H_xyz": "H 0.00 0.00 0.00; In 0.00 0.58 -1.81; In 1.49 1.23 1.00; O 0.05 0.21 2.22; O 0.61 -1.41 -1.71; O 0.32 2.36 -0.41; O -2.14 0.32 -1.33; O 1.90 -1.15 1.28; In -2.47 -0.89 0.32; Ta 0.33 -1.77 2.23; O -2.55 1.06 1.11; In -1.85 2.57 -0.42; O -1.68 -1.91 2.02; O 0.09 -3.26 0.92; O 3.31 0.76 -0.05; O 1.87 0.78 -2.82", "imaginary_wavenumber_cm⁻¹": 287}, "end": {"hydrogen_is": "H on metal", "hydrogen": [{"nearest_O_Å": 2.196, "its_metals": "In at 1.80 Å (4 O), In at 1.94 Å (6 O)", "Bader_charge_e": -0.41}]}, "end_over_the_start_eV": {"r²SCAN": 0.82, "HSE06": 0.85, "DD-PBE0": 0.85, "HISS": 0.93, "HSE06, relaxed": 0.85}, "barrier_eV": {"r²SCAN": 1.22, "HSE06": 1.24, "DD-PBE0": 1.24, "HISS": 1.34, "HSE06, relaxed": 1.26}, "barrier's_range_across_methods": {"eV": 0.12, "percent_of_their_mean": 10}, "zero-point_change_eV": -0.07, "rates": {"100 °C": {"prefactor_THz": 170.0, "log10_of_the_rate_per_second": {"r²SCAN": -2.3, "HSE06": -2.5, "DD-PBE0": -2.6, "HISS": -3.9, "HSE06, relaxed": -2.7}, "range_in_decades": 1.6, "H's_rate_over_D's": 1.8}, "250 °C": {"prefactor_THz": 110.0, "log10_of_the_rate_per_second": {"r²SCAN": 2.3, "HSE06": 2.1, "DD-PBE0": 2.1, "HISS": 1.1, "HSE06, relaxed": 2.0}, "range_in_decades": 1.2, "H's_rate_over_D's": 1.5}, "400 °C": {"prefactor_THz": 95.0, "log10_of_the_rate_per_second": {"r²SCAN": 4.8, "HSE06": 4.7, "DD-PBE0": 4.7, "HISS": 3.9, "HSE06, relaxed": 4.6}, "range_in_decades": 0.9, "H's_rate_over_D's": 1.4}}}]}], "note_on_the_runs": "A run of rough relaxations has up to four, with the time of all and the steps of the longest.", "run_times": ["rough r²SCAN relaxations of a search, in our DFT code, 10 runs (161 atoms): 270 to 2,003 s each on 4 vCPUs (AMD EPYC, AMD EPYC 9755, Intel Xeon).", "rough r²SCAN bands, with their saddles and descents, in our DFT code, 50 runs (161 atoms): 330 to 7,635 s each on 4 vCPUs (AMD EPYC, AMD EPYC 9755, Intel Xeon).", "r²SCAN saddle search and single point, in our DFT code, 6 runs (161 atoms): 623 to 1,626 s each on 8 vCPUs (Intel Xeon).", "single points in HSE06, DD-PBE0, HISS, with the search for lower states, in our DFT code, 10 runs (161 atoms): 44 to 83 s each on one H100.", "HSE06 saddle search and single point, in our DFT code, 5 runs (161 atoms): 31 to 33 s each on one H100.", "r²SCAN relaxation and single point, in our DFT code, 5 runs (161 atoms): 468 to 777 s each on 8 vCPUs (AMD EPYC 9755, Intel Xeon).", "HSE06 relaxation and single point, in our DFT code, 5 runs (161 atoms): 24 to 39 s each on one H100.", "the whole cell's rough r²SCAN force constants, by finite differences, in our DFT code, 10 runs (161 atoms): 171 to 233 s each on one H100.", "single points in r²SCAN, HSE06, DD-PBE0, HISS, with the search for lower states, in our DFT code, 5 runs (161 atoms): 48 to 55 s each on one H100."]}